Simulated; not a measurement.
{"formula": "Li2FeSiO4", "space_group": "Pmn2_1", "property": "altermagnetism and spin splitting", "method": {"name": "r²SCAN+U (U = 2.5 eV on Fe)", "program": "dft", "known_error": "Its classing of a given order agreed with a second analysis for all 137 antiferromagnets in our tests, so it is as sure as the calculated order and structure."}, "notes": ["In the calculated order, spins are opposed in half of the Fe–Fe pairs at 4.42 Å and in all at 4.93 Å. The real crystal's pattern can be another.", "The remaining notes are on the crystal's structure and ground state.", "In our tests on oxides, the gap in r²SCAN with a U missed measured ones by 0.5 eV on average, and was about as often too wide as too narrow.", "r²SCAN+U can choose the wrong magnetic order, or give one to a crystal that really has none."], "caution": "The crystal's structure or ground state is in some doubt; see the notes after the results.", "structure": {"cell": {"a": 6.282, "b": 5.305, "c": 4.926}, "sites": [["Li", "4b", 0.25, 0.1689, 0], ["Fe", "2a", 0, 0.3211, 0.493], ["Si", "2a", 0, 0.6695, 0.0091], ["O", "2a", 0, 0.3737, 0.9115], ["O", "2a", 0, 0.6795, 0.3406], ["O", "4b", 0.2136, 0.8144, 0.898]], "relaxed_in": "r²SCAN+U (U = 2.5 eV on Fe)", "starting_structure": "a measured one from the Crystallography Open Database"}, "values": {"is_altermagnet": false, "largest_spin_moment_within_a_sphere_μB": 3.34, "best_other_order_less_best_altermagnet_meV_per_magnetic_atom": -3.6}, "ground_state": {"method": "r²SCAN+U", "program": "dft", "energy_above_hull_meV_per_atom": 0, "magnetic_order": "antiferromagnetic"}, "notes_on_the_results": {"notes": ["It isn't an altermagnet, since a translation takes one spin's atoms to the other's, which makes the two spins' bands the same at every k-point. Of the orders that were searched, the best altermagnet lies 3.6 meV per Fe higher. That compares the best order of each sort on the structure and k-points of the search's rougher runs, and so leaves out what each gains by relaxing.", "The remaining notes are on the crystal's structure and ground state.", "The lowest calculated mixture of competing phases rests on the fitted energy of Fe, with which that metal's compounds are usually off by 0.1 eV for each of its atoms, and seldom by over 0.3. Alloys and other metal-rich compounds of Fe are left out in r²SCAN+U, and one of them might lower the mixture."]}}